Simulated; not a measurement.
{"formula": "TiVN2", "space_group": "P4/mmm", "property": "Bader charges", "method": {"name": "r²SCAN, with Bader's analysis of the density", "program": "our DFT code", "known_error": "In our tests on over 100 crystals, our DFT code's and VASP's mean charges of an element differed by 0.01 e in the median, and by about 0.3 e at most, in perchlorates, where our DFT code's match a calculation with all the electrons."}, "notes": ["A Bader charge is not an oxidation state: in a salt it's usually smaller, and in an alloy it also counts how the atoms share the space.", "Our own script averages the atoms' charges, and gives any maximum of the density on a bond between two like atoms of a non-metal or metalloid to those atoms.", "Electrons between the atoms, as in an electride, count as an atom's unless the density has a maximum there.", "The remaining notes are on the crystal's structure and ground state.", "r²SCAN can give a metal moments that are too large, or that the real one lacks, and can choose the wrong order."], "caution": "The crystal's structure or ground state is in some doubt; see the notes after the results.", "values": {"mean_charges_e": {"Ti": 1.91, "V": 1.63, "N": -1.77}, "mean_basin_volumes_Å3": {"Ti": 7.5, "V": 7.9, "N": 10.9}}, "structure": {"cell": {"a": 2.975, "c": 4.195}, "sites": [["Ti", "1a", 0, 0, 0], ["V", "1d", 0.5, 0.5, 0.5], ["N", "1b", 0, 0, 0.5], ["N", "1c", 0.5, 0.5, 0]], "relaxed_in": "r²SCAN", "starting_structure": "an ordered model of a disordered alloy, made by putting other elements into a structure from the Materials Project or the Crystallography Open Database and relaxing it with the learned potential PET-OMat"}, "ground_state": {"method": "r²SCAN", "program": "our DFT code", "energy_above_hull_meV_per_atom": 25, "magnetic_order": "antiferromagnetic"}, "notes_on_the_results": {"notes": ["The remaining notes are on the crystal's structure and ground state.", "In its magnetic order, a distortion strains the crystal by up to 0.3%, which is averaged out in the structure that is given."]}, "run_times": {"this_property": ["Our DFT code, r²SCAN single point with Bader charges (8 atoms, 1,152 k-points, spin-polarised): 12 s on 16 vCPUs (AMD EPYC)."]}}